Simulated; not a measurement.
{"formula": "Rb2AgRhF6", "space_group": "Fm-3m", "property": "band gap under pressure", "method": {"name": "r²SCAN, from cells of slightly less and more volume with the shape and atoms relaxed, at 0 K", "program": "dft", "known_error": "In our tests of r²SCAN on nine mostly stiff crystals without moments, the gap's dE/d ln V was on average 1.0 eV from the measured one and its dE/dP 7 meV per GPa, though a soft crystal's error per GPa can be many times that."}, "notes": ["The remaining notes are on the crystal's structure and ground state.", "r²SCAN puts Cu's and Ag's filled d levels too high, so such a compound's gap is typically 1 to 2 eV too narrow, and can close."], "structure": {"cell": {"a": 8.677}, "sites": [["Rb", "8c", 0.25, 0.25, 0.25], ["Ag", "4a", 0, 0, 0], ["Rh", "4b", 0.5, 0.5, 0.5], ["F", "24e", 0.2703, 0, 0]], "relaxed_in": "r²SCAN", "starting_structure": "a calculated one from the Materials Project"}, "values": {"gap_slope_with_pressure_meV_per_GPa": 22.7, "gap_slope_with_log_volume_eV": -1.29, "least_direct_gap_slope_with_log_volume_eV": -1.68, "hydrostatic_bulk_modulus_GPa": 57.1}, "ground_state": {"method": "r²SCAN", "program": "dft", "energy_above_hull_meV_per_atom": 0, "band_gap_eV": 2.02, "magnetic_order": "none"}, "notes_on_the_results": {"notes": ["With 2% less and more volume (steps of 0.02 in ln V), and the shape and atoms relaxed, the pressure changes by +1.21 and −1.07 GPa, which is a bulk modulus of 57.1 GPa.", "The r²SCAN gap changes by +26 meV when squeezed and by −26 meV when stretched, so dE/d ln V is −1.29 eV and dE/dP is 22.7 meV per GPa.", "The least direct gap changes by +31 meV when squeezed and by −36 meV when stretched, so its dE/d ln V is −1.68 eV and its dE/dP is 29.5 meV per GPa."]}, "run_times": {"this_property": ["r²SCAN relaxation in a fixed cell, 3 runs (10 atoms, 6×6×6 k-mesh): from 10 s to 14 s (both of those: 3 steps) on 4 vCPUs (Intel Xeon), summing to 36 s.", "r²SCAN single point with band energies, 3 runs (10 atoms, 4×4×4 k-mesh, bands at 22 k-points): 6 to 10 s each on 4 vCPUs (Intel Xeon), summing to 22 s.", "Together these used 3.9 vCPU-minutes."]}}